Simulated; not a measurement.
{"formula": "Ba3Sb2Se7", "space_group": "C2/c", "property": "spin–orbit splittings at the band edges", "method": {"name": "r²SCAN with spin–orbit coupling", "program": "dft", "known_error": "In our tests on 11 semiconductors with no atom heavier than tellurium, r²SCAN's split-off energies were typically 5% under the measured ones (in Carrier and Wei, arXiv:cond-mat/0403409), while its gaps are usually too narrow, and its spin splittings have had only one test against measurement (Sakano et al., arXiv:1205.3005)."}, "notes": ["The bands, and so the gap, were made self-consistent with spin–orbit coupling, with no atom moved.", "The crystal has an inversion, which with time reversal keeps every level twofold, so no band's spins are split.", "Coordinates of k are in the reciprocal axes of the conventional cell.", "The remaining notes are on the crystal's structure and ground state.", "The gap in r²SCAN+rVV10 is typically 20 to 30% too narrow, by our tests."], "values": {"r²SCAN_gap_without_the_coupling_eV": 1.47, "r²SCAN_gap_with_the_coupling_eV": 1.44, "valence_top_at": "near k = (0.08, 0, −0.5)", "conduction_bottom_at": "near k = (0.25, 0, −0.29)", "valence_spin_splitting_meV": 0, "valence_spin_splitting_coefficient_α_eV_Å": 0, "conduction_spin_splitting_meV": 0, "conduction_spin_splitting_coefficient_α_eV_Å": 0}, "structure": {"cell": {"a": 18.955, "b": 12.715, "c": 13.597, "beta": 109.9}, "sites": [["Ba", "8f", 0.099, 0.0055, 0.1721], ["Ba", "8f", 0.1038, 0.4969, 0.174], ["Ba", "8f", 0.1323, 0.2523, 0.4442], ["Sb", "8f", 0.0848, 0.2723, 0.9037], ["Sb", "8f", 0.2341, 0.0281, 0.9916], ["Se", "8f", 0.051, 0.253, 0.1823], ["Se", "8f", 0.0547, 0.2501, 0.632], ["Se", "8f", 0.0812, 0.4801, 0.9109], ["Se", "8f", 0.0852, 0.012, 0.9137], ["Se", "8f", 0.15, 0.2511, 0.1123], ["Se", "8f", 0.2466, 0.1045, 0.6389], ["Se", "8f", 0.2491, 0.1064, 0.3593]], "relaxed_in": "r²SCAN+rVV10", "starting_structure": "a calculated one from the Materials Project"}, "ground_state": {"method": "r²SCAN+rVV10", "program": "dft", "energy_above_hull_meV_per_atom": 0, "magnetic_order": "none"}, "notes_on_the_results": {"notes": ["Without the coupling, neither edge is a threefold level that lies clear of the other bands, so no split-off energy is given."]}, "run_times": {"this_property": ["r²SCAN single point, 2 runs (48 atoms): 14 s (9 k-points) and 32 s (30 k-points) on 16 vCPUs (AMD EPYC).", "r²SCAN single point with band energies, 3 runs (48 atoms, 9 k-points): from 39 s (bands at 17 k-points) to 82 s (bands at 51 k-points) on 16 vCPUs (AMD EPYC), summing to 2.7 min.", "r²SCAN+SOC single point with band energies (48 atoms, 9 k-points, with a search for the band edges over many further k-points): 4.5 min on 16 vCPUs (AMD EPYC).", "Together these used 2.1 vCPU-hours."]}}